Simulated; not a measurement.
{"formula": "Hf2Pt3Ag", "space_group": "P4mm", "property": "electric field gradients and quadrupole couplings", "method": {"name": "r²SCAN", "program": "dft", "known_error": "These runs use's own PAW data, which differ from the ground state's."}, "notes": ["The gradients are for atoms at rest. Vzz is the tensor's principal value of largest size. A coupling is the size of eQVzz/h, for the isotope's tabulated quadrupole moment Q (Stone, IAEA, INDC(NDS)-0833, 2021). A site's number counts its element's sites in the structure's order.", "Spin–orbit coupling is left out, which can move the gradients at and beside Hf and Pt. In our tests it moved some heavy elements' by next to nothing, and Bi's in Bi₂Se₃ by over half."], "caution": "Some of these results are doubtful; see the notes after them.", "structure": {"cell": {"a": 3.475, "c": 8.661}, "sites": [["Hf", "1a", 0, 0, 0], ["Hf", "1b", 0.5, 0.5, 0.4792], ["Pt", "1a", 0, 0, 0.3251], ["Pt", "1a", 0, 0, 0.6489], ["Pt", "1b", 0.5, 0.5, 0.1387], ["Ag", "1b", 0.5, 0.5, 0.8142]], "relaxed_in": "r²SCAN", "starting_structure": "a calculated one from the Open Quantum Materials Database"}, "values": {"sites": {"Hf1": {"Vzz_1e21_V_per_m2": null}, "Hf2": {"Vzz_1e21_V_per_m2": 7.79, "asymmetry": 0.0, "isotope": "177Hf", "quadrupole_coupling_size_MHz": 635, "highest_NQR_line_MHz": 136}, "Pt1": {"Vzz_1e21_V_per_m2": -27.3, "asymmetry": 0.0, "Vzz_axis": "along c (along its bonds to Hf and Pt)"}, "Pt2": {"Vzz_1e21_V_per_m2": -23.3, "asymmetry": 0.0, "Vzz_axis": "along c (along its bonds to Hf and Pt)"}, "Pt3": {"Vzz_1e21_V_per_m2": -24.5, "asymmetry": 0.0, "Vzz_axis": "along c (along its bonds to Ag and Hf)"}, "Ag": {"Vzz_1e21_V_per_m2": -4.95, "asymmetry": 0.0}}}, "ground_state": {"method": "r²SCAN", "program": "dft", "energy_above_hull_meV_per_atom": 44, "magnetic_order": "none"}, "notes_on_the_results": {"notes": ["In 10²¹ V/m², Vzz comes out as +0.44 (asymmetry 0.00) at Hf1. That isn't given as a value, since it changes much with the k-points.", "By Löwdin's projections in the DFT code, Pt1's d orbitals hold 9.00 electrons, and dxy + dx²−y² − (dxz + dyz)/2 − dz² is +0.02, with z along the axis of Vzz; Pt2's d orbitals hold 9.07 electrons, and dxy + dx²−y² − (dxz + dyz)/2 − dz² is +0.02, with z along the axis of Vzz; Pt3's d orbitals hold 8.95 electrons, and dxy + dx²−y² − (dxz + dyz)/2 − dz² is 0.00, with z along the axis of Vzz. These counts move charge from anions to cations, so they compare only between sites with like neighbours, and to about 0.03 electron. A positive imbalance makes Vzz more positive, but uneven p orbitals, which aren't counted, often outweigh it.", "The gradient at Pt1, Pt2 and Pt3 is what is left of large parts that cancel.", "At Hf2 and Ag, a coarser mesh of k-points may change the gradient by up to a quarter, or by 0.04 × 10²¹ V/m² where it is small.", "We haven't compared a gradient at Pt1, Pt2 and Pt3 with measurement, so the known error doesn't cover it."]}, "run_times": {"this_property": ["r²SCAN single point with electric field gradients (6 atoms, 3,888 k-points): 1.9 min on 4 vCPUs (Intel Xeon).", "r²SCAN single point with electric field gradients on a coarser k-mesh as a check (6 atoms, 1,690 k-points): 47 s on 4 vCPUs (Intel Xeon).", "r²SCAN single point (6 atoms, 784 k-points): 29 s on 4 vCPUs (AMD EPYC).", "Together these used 13 vCPU-minutes."]}}